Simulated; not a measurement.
{"formula": "MgGa2Te4", "space_group": "I-42m", "property": "electronic permittivity and Born charges", "method": {"name": "HSE06 perturbation theory, with the ions held, on the structure from r²SCAN+rVV10", "program": "dft", "known_error": "In our tests of HSE06 on 19 crystals without moments, the electronic permittivity was typically 2% from the measured one, and at worst 35% too low."}, "notes": ["The indices and the reflectance, at normal incidence, hold well below the gap and above the vibrations, and the polarisability is by Clausius and Mossotti's relation. A single permittivity is a mean over directions, and the single index and the reflectance follow from the mean electronic permittivity. The principal indices are listed lowest first, and the birefringence is their spread.", "Tensors have x along a and y in the plane of a and b, and a Born tensor is that of the atom at its site's listed position, with a row for each direction of the field.", "The structure's stability wasn't tested in HSE06.", "The values leave out spin–orbit coupling.", "The remaining notes are on the crystal's structure and ground state.", "Without spin–orbit coupling, a narrow gap in r²SCAN+rVV10 of a compound of Sb, Te, Hg or Tl can be too wide as well as too narrow.", "With spin–orbit coupling a gap in r²SCAN+rVV10 is usually too narrow, so it needn't be nearer the real one than the gap without."], "caution": "Some of these results are doubtful; see the notes after them.", "values": {"electronic_permittivity": 7.66, "refractive_index": 2.77, "principal_refractive_indices": [2.693, 2.804, 2.804], "birefringence": 0.111, "reflectance_below_the_gap": 0.22, "electronic_polarisability_Å3_per_formula_unit": 36.5, "electronic_permittivity_tensor": [[7.86, 0, 0], [0, 7.86, 0], [0, 0, 7.25]], "born_charges_e": [{"site": "Mg", "mean": 1.98, "tensor": [[1.68, 0, 0], [0, 1.68, 0], [0, 0, 2.57]]}, {"site": "Ga", "mean": 2.56, "tensor": [[2.85, -0.25, 0], [0.25, 2.85, 0], [0, 0, 1.98]]}, {"site": "Te", "mean": -1.77, "tensor": [[-1.84, 0.75, -0.29], [0.75, -1.84, -0.29], [-0.31, -0.31, -1.63]]}]}, "structure": {"cell": {"a": 5.957, "c": 12.484}, "sites": [["Mg", "2a", 0, 0, 0], ["Ga", "4d", 0, 0.5, 0.25], ["Te", "8i", 0.2255, 0.2255, 0.3773]], "relaxed_in": "r²SCAN+rVV10", "starting_structure": "a calculated one from the Alexandria database"}, "ground_state": {"method": "r²SCAN+rVV10", "program": "dft", "energy_above_hull_meV_per_atom": 19, "magnetic_order": "none"}, "notes_on_the_results": {"notes": ["Those differ slightly, which adds to the error of any difference between the runs, and can by itself fail a check.", "The field's first k-mesh was too coarse, so HSE06's response is from a finer one.", "Where the gap without exact exchange is narrow or closed, as it is here, HSE06's electronic permittivity can be far off.", "The remaining notes are on the crystal's structure and ground state.", "The crystal lies 19 meV per atom above another structure of this formula, one built by analogy with a form of ZnGa₂Te₄, in space group I-4."]}, "run_times": {"this_property": ["HSE06 single point (7 atoms, 36 k-points): 15 s on 16 vCPUs (Intel Xeon).", "HSE06 DFPT permittivity and Born charges with their ground state (7 atoms, 36 k-points): 11 min on 16 vCPUs (Intel Xeon).", "r²SCAN DFPT permittivity and Born charges with their ground state (7 atoms, 36 k-points): 3.1 min on 4 vCPUs (Intel Xeon).", "r²SCAN DFPT permittivity and Born charges with their ground state (7 atoms, 147 k-points, 8×8×8 k-mesh for the density and further k-points of its own for the field's response): 1.8 min on 16 vCPUs (Intel Xeon).", "HSE06 DFPT permittivity and Born charges with their ground state (7 atoms, 147 k-points, further k-points of its own for the field's response): 5.9 min on 32 vCPUs (Intel Xeon).", "Together these used 6.9 vCPU-hours."]}}